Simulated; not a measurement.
{"formula": "Sr7CaIr2O12", "space_group": "R32", "property": "band gap and magnetic moments under pressure", "method": {"name": "r²SCAN, from cells of slightly less and more volume with the shape and atoms relaxed, at 0 K", "program": "dft", "known_error": "In our tests of r²SCAN on nine mostly stiff crystals without moments, the gap's dE/d ln V was on average 1.0 eV from the measured one and its dE/dP 7 meV per GPa, though a soft crystal's error per GPa can be many times that, and those tests say nothing of a magnet's slopes."}, "notes": ["The remaining notes are on the crystal's structure and ground state.", "The ground state's two gaps alone don't show whether spin–orbit coupling has inverted the bands.", "The magnetic orders were compared without spin–orbit coupling, which is strong on Ir, and can change which is lowest.", "r²SCAN can choose the wrong magnetic order, or give one to a crystal that really has none."], "caution": "Some of these results are doubtful; see the notes after them.", "structure": {"cell": {"a": 9.754, "c": 11.656}, "sites": [["Sr", "3a", 0, 0, 0], ["Sr", "9d", 0.3655, 0, 0], ["Sr", "9e", 0.6366, 0, 0.5], ["Ca", "3b", 0, 0, 0.5], ["Ir", "6c", 0, 0, 0.2536], ["O", "18f", 0.0251, 0.8442, 0.6434], ["O", "18f", 0.0255, 0.1833, 0.152]], "relaxed_in": "r²SCAN", "starting_structure": "a calculated one from the Materials Project"}, "values": {"gap_slope_with_pressure_meV_per_GPa": -10.2, "gap_slope_with_log_volume_eV": 1.11, "least_direct_gap_slope_with_log_volume_eV": 0.83, "log_moment_slope_with_log_volume": 0.07, "hydrostatic_bulk_modulus_GPa": 109}, "ground_state": {"method": "r²SCAN", "program": "dft", "energy_above_hull_meV_per_atom": 2, "band_gap_eV": 0.15, "band_gap_with_spin_orbit_eV": 0.1, "magnetic_order": "ferromagnetic"}, "notes_on_the_results": {"notes": ["With 1% less and more volume (steps of 0.01 in ln V), and the shape and atoms relaxed, in the same magnetic order, the pressure changes by +1.11 and −1.06 GPa, which is a bulk modulus of 109 GPa. Each 1% of volume changes a by 0.38% and c by 0.25%.", "The r²SCAN gap changes by −11 meV when squeezed and by +11 meV when stretched, so dE/d ln V is 1.11 eV and dE/dP is −10.2 meV per GPa.", "The least direct gap changes by −9 meV when squeezed and by +8 meV when stretched, so its dE/d ln V is 0.83 eV and its dE/dP is −7.7 meV per GPa.", "The integral of the spin density's size, which is 0.10 μB per atom, changes by −0.07% when squeezed and by +0.07% when stretched, so d ln m/d ln V is 0.07. The net moment doesn't change.", "A slope of under 1 eV in the volume is within the method's error, so even its sign is unsure.", "Spin–orbit coupling may invert the bands, and these values, which leave it out, could then be far off.", "The remaining notes are on the crystal's structure and ground state.", "A distortion to a lower symmetry strains the crystal by up to 0.8% and shifts atoms by up to 0.04 Å, which is averaged out in the structure that is given.", "Without a U, the gap in r²SCAN of a compound with moments on an open d shell can be several times too narrow."]}, "run_times": {"this_property": ["r²SCAN relaxation in a fixed cell, 9 runs (22 atoms, 128 k-points, spin-polarised): from 49 s (1 step) to 2.1 min (3 steps) on 16 vCPUs, summing to 14 min.", "r²SCAN single point with band energies, 3 runs (22 atoms, 128 k-points, spin-polarised): from 81 s (bands at 133 k-points) to 92 s (bands at 132 k-points) on 16 vCPUs (AMD EPYC), summing to 4.4 min.", "Together these used 5.0 vCPU-hours."]}}